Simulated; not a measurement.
{"material": "P4/nmm HfSiS(001) on P2₁/m TaS₃(10-2)", "family": "joints between two conductors", "design": {"substrate": "TaS3", "film": "HfSiS", "fit": 1}, "method": "One abrupt interface between two stoichiometric slabs in vacuum, at 0 K, with the film strained to the substrate. Indices are on the axes of each space group's standard setting. Each crystal was relaxed beforehand in r²SCAN+rVV10 in VASP. The learned potential PET-MAD ranked its faces and endings, and with D3 chose the arrangement, and but for magnetic metals and some other magnets set the film's thinning and inner displacements and each slab's far face, which DFT holds as they are. r²SCAN+rVV10 in our DFT code (PAW, 480 eV, dipole correction) relaxed up to 6 Å on each side of the interface, and the same atoms of each slab alone, for up to three pairs of endings. The values are those of the pair with the highest work of separation less the cost of its two cuts, which is the potential's less what the bare slabs gain in DFT.", "check_against_measurements": {"summary": "The works were compared with published values for 30 pairs. The 6 pairs of solid elements, whose values rest on estimated surface energies, were 0.27 J/m² off (root mean square), but the 24 of a metal on a carbide, nitride or boride, mostly measured as liquid drops and then raised by 28% (the median by which the solid metals' calculated surface energies exceed their liquids' measured surface tensions), were 1.3 J/m² too high on average, and their differences hardly beat predicting none (1.15 against 1.26 J/m²). The work functions of 41 faces, nearly all of elements, were 0.31 eV off, and 0.11 eV too low on average. Works between other compounds, and the distance, are unchecked. About a fifth of the library was added after this comparison: most of its magnets, ordered alloys and semimetals, every crystal of over 24 atoms, and those with Pr, Nd or a noble gas.", "properties": {"work of separation": {"bar": "missed, with an error in a change of 1.18 J/m², against a bar of 0.45 and 1.44 for predicting no change", "least_change_taken_as_resolved": "1.45 J/m²"}, "contact potential": {"bar": "missed, with an error in a change of 0.41 eV, against a bar of 0.30 and 0.82 for predicting no change", "least_change_taken_as_resolved": "0.45 eV"}}}, "warnings": ["Nothing tests how far the two crystals would react in time, or whether this interface could be grown. Other faces, endings or oxygen contents can give very different values."], "caution": "Some of these results are doubtful; see the notes after them.", "substrate": {"formula": "TaS3", "space_group": "P2_1/m", "lattice_lengths_A": [9.538, 3.348, 14.719], "face": "(10-2)", "cells_in_the_ending": 1, "outer_planes_before_relaxing": "S, S at 0.7 Å, S₂ at 1.3 Å, Ta₂S₂ at 1.8 Å (the cut goes through a plane of S₂, and leaves it partly filled, with S)", "on_the_relaxed_bare_face": "each element's outermost atom lies at a depth of 0.0 Å for S and 1.7 Å for Ta", "bare_work_function_eV": 4.76}, "film": {"formula": "HfSiS", "space_group": "P4/nmm", "lattice_lengths_A": [3.515, 3.515, 7.999], "face": "(001)", "cells_in_the_ending": 1, "outer_planes_before_relaxing": "S, Hf at 0.9 Å", "on_the_relaxed_bare_face": "each element's outermost atom lies at a depth of 0.0 Å for S, 1.1 Å for Hf and 3.2 Å for Si", "note": "The lattice lengths are the unstrained crystal's, and the bare levels the strained film's.", "bare_work_function_eV": 4.69}, "fit": "6 cells of HfSiS(001) on 1 of TaS₃(10-2), with [100] along [010], in 68.0 Å² and 120 atoms; the film is strained by −3.7% and −4.8% in the plane and +5.4% along its normal", "values": {"work_of_separation_J_per_m2": 0.27, "shortest_distance_across_A": 2.79, "contact_potential_eV": -0.08}, "standard_errors": {}, "definitions": {"work_of_separation_J_per_m2": "The energy to part the interface into two relaxed slabs, with the film still strained.", "shortest_distance_across_A": "The shortest distance between an atom of the substrate and one of the film.", "contact_potential_eV": "The film's work function less the substrate's, on the bare faces that join."}, "search": ["the learned potential PET-MAD, with D3's dispersion, relaxed 32 placings of 2 pairs of endings, and has a work of separation of 0.32 J/m² for this one", "TaS₃ ends, before relaxing and in one cell of its face, in S, S at 0.7 Å, S₂ at 1.3 Å, Ta₂S₂ at 1.8 Å (the cut goes through a plane of S₂, and leaves it partly filled, with S)", "HfSiS ends, before relaxing and in one cell of its face, in S, Hf at 0.9 Å"], "other_endings": ["in the same DFT with TaS₃ ending in S, S₂ at 1.5 Å, TaS at 1.7 Å (the cut goes through a plane of Ta₂S₂, and leaves it partly filled, with S), which ranks 0.08 J/m² behind: contact potential −0.50 eV and work of separation 0.26 J/m², with a bare work function of 5.19 eV for TaS₃ and Hf–S nearest across (its joined cell's furthest atom, of S, moved 0.83 Å)"], "bonding": "shortest distance across 2.79 Å (S–Ta, the film's atom first); contacts within 1.17 times their covalent radii and 0.7 Å of both atoms' shortest: S–Ta 1.5 per nm² at 2.79 Å, Hf–S 1.5 per nm² at 2.99 Å", "structure": {"cell_A": [[3.348, 0.0, 0.0], [0.0, 20.3, 0.0], [0.0, 0.0, 44.8]], "symbols": "S S S S S Ta Ta S S S Ta S S Ta S S S Ta Ta S S S S S S S S S S Ta Ta S S S Ta S S Ta S S S Ta Ta S S S S S S Hf Si Si Hf S S Hf Si Si Hf S S Hf Si Si Hf S S Hf Si Si Hf S S Hf Si Si Hf S S Hf Si Si Hf S S Hf Si Si Hf S S Hf Si Si Hf S S Hf Si Si Hf S S Hf Si Si Hf S S Hf Si Si Hf S S Hf Si Si Hf S", "substrate_atoms": 48, "positions_from_the_learned_potential_A": [[2.51, 4.53, 7.25], [2.51, 2.54, 7.88], [2.52, 9.43, 7.71], [2.52, 12.63, 8.39], [0.84, 6.6, 9.08], [0.84, 4.02, 9.05], [0.84, 10.75, 8.78], [2.51, 20.18, 9.07], [2.51, 17.68, 10.45], [2.52, 11.89, 10.31], [2.51, 7.34, 10.8], [2.51, 4.64, 10.78], [0.84, 2.05, 10.72], [0.84, 19.53, 10.74], [0.84, 15.0, 10.86], [0.84, 9.22, 10.8], [0.84, 6.81, 12.5], [2.51, 16.02, 12.43], [2.51, 2.66, 12.45], [2.51, 0.09, 12.42], [0.84, 14.17, 12.77], [0.84, 17.73, 13.06], [0.84, 4.16, 13.58], [2.51, 11.24, 13.81], [0.84, 2.17, 14.27], [2.51, 9.25, 14.5], [2.51, 15.97, 15.01], [2.51, 19.52, 15.36], [0.84, 13.32, 15.72], [0.84, 10.75, 15.63], [0.84, 17.65, 15.67], [2.51, 6.35, 15.6], [2.51, 4.06, 17.61], [2.51, 18.68, 17.25], [2.51, 14.12, 17.43], [2.51, 11.34, 17.36], [0.84, 8.7, 17.19], [0.84, 5.91, 17.3], [0.83, 1.61, 18.4], [0.84, 15.98, 17.67], [0.84, 13.48, 19.12], [2.51, 2.76, 19.9], [2.51, 9.33, 18.9], [2.51, 6.77, 18.94], [0.84, 0.89, 20.32], [0.83, 4.35, 20.64], [0.84, 10.75, 20.18], [0.84, 8.69, 20.59], [0.84, 18.02, 37.55], [2.51, 16.33, 36.51], [2.51, 18.02, 34.37], [0.84, 16.33, 34.36], [0.84, 18.02, 32.21], [2.51, 16.33, 31.22], [0.84, 18.02, 29.11], [2.51, 16.33, 28.12], [2.51, 18.01, 25.98], [0.84, 16.33, 25.97], [0.84, 18.0, 23.83], [2.51, 16.32, 22.75], [0.84, 14.64, 37.55], [2.51, 12.94, 36.51], [2.51, 14.64, 34.37], [0.84, 12.94, 34.36], [0.84, 14.64, 32.21], [2.51, 12.94, 31.22], [0.84, 14.64, 29.11], [2.51, 12.95, 28.12], [2.51, 14.64, 25.97], [0.84, 12.97, 25.98], [0.84, 14.64, 23.81], [2.51, 12.96, 22.77], [0.84, 11.25, 37.55], [2.51, 9.56, 36.51], [2.51, 11.25, 34.37], [0.84, 9.56, 34.36], [0.84, 11.25, 32.21], [2.51, 9.56, 31.22], [0.84, 11.26, 29.11], [2.51, 9.56, 28.12], [2.51, 11.27, 26.0], [0.84, 9.58, 25.99], [0.84, 11.3, 23.86], [2.51, 9.62, 22.97], [0.84, 7.87, 37.55], [2.51, 6.18, 36.51], [2.51, 7.87, 34.37], [0.84, 6.18, 34.36], [0.84, 7.87, 32.21], [2.51, 6.18, 31.22], [0.84, 7.87, 29.11], [2.51, 6.18, 28.12], [2.51, 7.87, 25.99], [0.84, 6.17, 25.94], [0.84, 7.89, 23.85], [2.51, 6.25, 22.75], [0.84, 4.49, 37.55], [2.51, 2.79, 36.51], [2.51, 4.49, 34.37], [0.84, 2.79, 34.36], [0.84, 4.49, 32.21], [2.51, 2.79, 31.22], [0.84, 4.49, 29.11], [2.51, 2.8, 28.12], [2.51, 4.48, 25.91], [0.84, 2.8, 25.92], [0.84, 4.49, 23.69], [2.51, 2.68, 22.74], [0.84, 1.1, 37.55], [2.51, 19.71, 36.51], [2.51, 1.1, 34.37], [0.84, 19.71, 34.36], [0.84, 1.1, 32.21], [2.51, 19.71, 31.22], [0.84, 1.11, 29.11], [2.51, 19.71, 28.12], [2.51, 1.1, 25.97], [0.84, 19.7, 25.97], [0.84, 1.05, 23.84], [2.51, 19.67, 22.8]], "relaxed_positions_A": [[2.51, 4.53, 7.25], [2.51, 2.54, 7.88], [2.52, 9.43, 7.71], [2.52, 12.63, 8.39], [0.84, 6.6, 9.08], [0.84, 4.02, 9.05], [0.84, 10.75, 8.78], [2.51, 20.18, 9.07], [2.51, 17.68, 10.45], [2.52, 11.89, 10.31], [2.51, 7.34, 10.8], [2.51, 4.64, 10.78], [0.84, 2.05, 10.72], [0.84, 19.53, 10.74], [0.84, 15.0, 10.86], [0.84, 9.22, 10.8], [0.84, 6.81, 12.5], [2.51, 16.02, 12.43], [2.51, 2.66, 12.45], [2.51, 0.09, 12.42], [0.84, 14.17, 12.77], [0.84, 17.73, 13.06], [0.84, 4.16, 13.58], [2.51, 11.24, 13.81], [0.84, 2.17, 14.27], [2.51, 9.25, 14.5], [2.51, 15.96, 15.02], [2.51, 19.53, 15.34], [0.84, 13.33, 15.65], [0.84, 10.76, 15.62], [0.84, 17.67, 15.67], [2.51, 6.44, 15.6], [2.51, 4.14, 17.63], [2.51, 18.71, 17.24], [2.51, 14.14, 17.35], [2.51, 11.38, 17.34], [0.84, 8.75, 17.2], [0.84, 5.99, 17.32], [0.84, 1.67, 18.42], [0.84, 16.0, 17.66], [0.84, 13.49, 19.05], [2.51, 2.79, 19.94], [2.51, 9.38, 18.92], [2.51, 6.83, 18.95], [0.84, 0.9, 20.32], [0.84, 4.4, 20.69], [0.84, 10.81, 20.17], [0.84, 8.75, 20.62], [0.84, 18.04, 37.61], [2.51, 16.35, 36.56], [2.51, 18.05, 34.42], [0.83, 16.35, 34.42], [0.84, 18.04, 32.27], [2.51, 16.35, 31.28], [0.84, 18.05, 29.16], [2.51, 16.36, 28.17], [2.51, 18.04, 26.01], [0.84, 16.35, 26.01], [0.84, 18.01, 23.85], [2.51, 16.35, 22.75], [0.84, 14.66, 37.61], [2.51, 12.97, 36.56], [2.51, 14.66, 34.42], [0.83, 12.97, 34.42], [0.84, 14.66, 32.27], [2.51, 12.97, 31.28], [0.84, 14.66, 29.16], [2.51, 12.97, 28.17], [2.51, 14.67, 26.01], [0.84, 12.99, 26.02], [0.84, 14.67, 23.83], [2.51, 13.0, 22.77], [0.84, 11.28, 37.61], [2.51, 9.59, 36.56], [2.51, 11.28, 34.42], [0.83, 9.59, 34.42], [0.84, 11.28, 32.27], [2.51, 9.59, 31.28], [0.84, 11.28, 29.16], [2.51, 9.59, 28.17], [2.51, 11.29, 26.03], [0.84, 9.6, 26.02], [0.84, 11.34, 23.88], [2.51, 9.67, 22.98], [0.84, 7.89, 37.61], [2.51, 6.2, 36.56], [2.51, 7.9, 34.42], [0.83, 6.2, 34.42], [0.84, 7.89, 32.27], [2.51, 6.2, 31.28], [0.84, 7.9, 29.16], [2.51, 6.21, 28.17], [2.51, 7.89, 26.01], [0.84, 6.19, 25.97], [0.84, 7.92, 23.86], [2.51, 6.29, 22.78], [0.84, 4.51, 37.61], [2.51, 2.82, 36.56], [2.51, 4.51, 34.42], [0.83, 2.82, 34.42], [0.84, 4.51, 32.27], [2.51, 2.82, 31.28], [0.84, 4.51, 29.16], [2.51, 2.82, 28.17], [2.51, 4.51, 25.93], [0.84, 2.83, 25.96], [0.84, 4.52, 23.68], [2.51, 2.69, 22.73], [0.84, 1.13, 37.61], [2.51, 19.74, 36.56], [2.51, 1.13, 34.42], [0.83, 19.74, 34.42], [0.84, 1.13, 32.27], [2.51, 19.74, 31.28], [0.84, 1.13, 29.16], [2.51, 19.74, 28.17], [2.51, 1.13, 26.0], [0.84, 19.72, 26.01], [0.84, 1.06, 23.85], [2.51, 19.68, 22.79]], "largest_force_eV_per_A": 0.024}, "notes_on_the_results": {"warnings": ["HfSiS has few states at its Fermi level, which its faces, strain or doping can therefore move, and it's calculated without spin–orbit coupling."]}, "run_times": ["structure search with the learned potential PET-MAD and D3 (120 atoms): 167 s on 16 vCPUs (Intel Xeon).", "r²SCAN+rVV10 relaxation of a slab in our DFT code, 5 runs (48 to 120 atoms): 62 to 539 s each on 16 vCPUs (AMD EPYC).", "r²SCAN+rVV10 single point of a slab in our DFT code, 2 runs (120 atoms): 341 to 356 s each on 60 vCPUs (AMD EPYC, Intel Xeon).", "r²SCAN+rVV10 single point of a slab in our DFT code, 3 runs (48 to 72 atoms): 103 to 351 s each on 16 vCPUs (AMD EPYC, Intel Xeon)."]}